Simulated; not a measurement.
{"formula": "PuAu2Zn3", "space_group": "P6/mmm", "property": "optical response and colour of a metal", "method": {"name": "r²SCAN", "program": "dft", "known_error": "In our tests on 21 metals, its reflectance near 633 nm missed the measured one by 4 percentage points in the median, but by 19 to 28 in copper, TiN and AuAl₂, and in an earlier test by 38 in VN."}, "notes": ["The spectrum is that of independent particles, without local fields or spin–orbit coupling. The free electrons' damping isn't calculated, but taken as 0.1 eV. The transitions between bands are smeared by 0.1 eV, and their lifetimes, which would smooth peaks and dips, are left out.", "A reflectance is a flat surface's at normal incidence, and the colour is that of its mirror reflection in daylight. They and ε are means over polarisations. The film is free-standing and has that mean ε, and the sunlight is AM1.5G. The sphere is far smaller than the wavelength, and a value for a range is a mean over photon energy.", "r²SCAN puts the filled d bands of Au too high, so any transitions from them begin too low, in a true metal by some tenths of an eV. These are the figures of the magnetic order that is given, and can change much with that order. The plasma energy and colour can be far off if the moments are false. Correlation, which makes the electrons of a narrow f band heavier, is left out, so the real plasma energies are probably lower. r²SCAN misplaces the f levels of Pu, so the transitions from or to them are unreliable.", "The lowest plasmon is taken as the first energy at which ε₁ rises through zero with an ε₂ under 2, or under 5 if that zero is sharp. The strongest peak of energy loss can lie far higher. Over 8 eV ε₁ often grazes zero, so the plasmon can be many eV wide, and another zero could have counted. Its energy hasn't been tested against measurement.", "The remaining notes are on the crystal's structure and ground state.", "A partly filled 5f shell has several states in r²SCAN, and a calculation can end in one that is up to 0.1 eV per atom above the lowest, with another gap and another ranking of the magnetic orders. In our tests, r²SCAN's volumes for metals with moments on plutonium ran from 6% too small to 10% too large.", "The ground state's moments on plutonium are the spins alone, without the orbital moments that spin–orbit coupling brings. The real moments on plutonium, and their order, may be quite different, and in many such metals they vanish.", "DFT can miss strong correlation in the 5f bands of plutonium, so the real states at the Fermi level may be quite different.", "r²SCAN can give a metal moments that are too large, or that the real one lacks, and can choose the wrong order."], "caution": "The crystal's structure or ground state is in some doubt; see the notes after the results.", "structure": {"cell": {"a": 5.413, "c": 4.385}, "sites": [["Pu", "1a", 0, 0, 0], ["Au", "2c", "1/3", "2/3", 0], ["Zn", "3g", 0.5, 0, 0.5]], "relaxed_in": "r²SCAN", "starting_structure": "a calculated one from the Alexandria database"}, "values": {"unscreened_plasma_energy_of_free_electrons_eV": 4.9, "least_unscreened_plasma_energy_over_polarisations_eV": 4.31, "polarisation_of_plasmon_and_onset": "along c", "lowest_plasmon_eV": 9.42, "interband_onset_eV": null, "reflectance_percent": {"450 nm": 53, "550 nm": 61, "633 nm": 65, "650 nm": 66}, "permittivity_at_633_nm": {"ε1": -10, "ε2": 16}, "interband_ε2": {"0.5 eV": 80, "0.75 eV": 55, "1 eV": 41, "1.25 eV": 32, "1.5 eV": 22, "2 eV": 15, "3 eV": 8.4, "5 eV": 7.8}, "plasmonic_quality_−ε1/ε2_at_633_nm": 0.65, "colour_CIELAB": {"L*": 82, "a*": 2, "b*": 8, "C*": 8}, "sunlight_absorbed_by_an_opaque_piece_percent": 33, "daylight_through_a_10_nm_film_percent": 32, "width_of_hyperbolic_range_eV": 0.0, "absorption_of_a_small_sphere_in_water_um2_per_um3": {"400 to 700 nm": 22, "700 to 1350 nm": 4.2}, "mean_interband_ε2_from_800_to_2500_nm": 44}, "ground_state": {"method": "r²SCAN", "program": "dft", "energy_above_hull_meV_per_atom": 0, "magnetic_order": "ferromagnetic", "kind_of_order_is_decided_in_this_method": false}, "notes_on_the_results": {"notes": ["The free electrons' plasma energy is 4.90 eV (4.3 across c and 5.9 along c). The plasmon is given for light polarised along c, where the crystal conducts best. That polarisation's ε₁ first rises through zero at 4.24 eV, but with an ε₂ of 5.9 that is too damped to count as a plasmon. The lowest zero that is sharp, or has little loss, is the plasmon at 9.42 eV.", "For light polarised along c, the ε₂ of the transitions between bands is already over 1 at 0.3 eV, the lowest energy that is looked at, so no onset is given. A clear window, in which it stays under 1 just above the plasmon, is looked for only where the plasmon lies under 5 eV.", "At 633 nm, depending on the polarisation, it reflects 62% across c and 72% along c, a contrast of 9 points by the unrounded values.", "The absorption of a small sphere of it in water has no strong, clear peak between 0.5 and 5 eV, but rises to 62 μm² per μm³ by 5 eV. The sphere's plasmon needs ε₁ near −3.5 and a small ε₂.", "From 4.48 eV to 4.58 eV, ε₁ is negative for one polarisation and positive for another. But to count as hyperbolic it has to be larger in size than ε₂ in both, and no such range is 0.05 eV wide. Within that stretch it comes nearest at 4.56 eV, where ε is −0.22 + 7.7i across c and 0.36 + 9.3i along c.", "The remaining notes are on the crystal's structure and ground state.", "The magnetic order is undecided, since the lowest states are too close to rank with confidence.", "Spin–orbit coupling takes the ground state's density of states at the Fermi level from 1.04 to 0.77 per eV per atom. So large a change may come from a sharp peak, and is then unreliable."]}, "run_times": {"this_property": ["r²SCAN single point with independent-particle optics (6 atoms, 1,200 k-points, 45 empty bands, k·p interpolation between the k-points, spin-polarised): 83 min on 4 vCPUs (Intel Xeon)."]}}